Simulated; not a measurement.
{"formula": "TlSn(SO4)2", "space_group": "R-3", "property": "refractive index and optical absorption", "method": {"name": "r²SCAN by independent particles, moved to HSE06's gap, without excitons, local fields, phonons or spin–orbit coupling", "program": "dft", "known_error": "We have no test on magnets, and in our tests on 54 other crystals with direct gaps over 1.2 eV, it missed the refractive index measured below the gap by 3% on average."}, "notes": ["The onsets share the error of HSE06's gap. We have no test on such magnets, and in our tests on 44 magnetic insulators of 3d metals HSE06 missed the measured gap by 0.7 eV on average.", "The remaining notes are on the crystal's structure and ground state.", "r²SCAN can choose the wrong magnetic order, or give one to a crystal that really has none."], "caution": "Some of these results are doubtful; see the notes after them.", "structure": {"cell": {"a": 5.005, "c": 24.839}, "sites": [["Tl", "3a", 0, 0, 0], ["Sn", "3b", 0, 0, 0.5], ["S", "6c", 0, 0, 0.2413], ["O", "6c", 0, 0, 0.2998], ["O", "18f", 0.0049, 0.2831, 0.2206]], "relaxed_in": "r²SCAN", "starting_structure": "a calculated one from the Alexandria database"}, "values": {"refractive_index_at_long_wavelengths": 1.85, "electronic_permittivity": 3.43, "refractive_index_at_589_nm": 1.87, "refractive_index_at_589_nm_by_polarisation": {"across c": 1.87, "along c": 1.88}, "birefringence_at_long_wavelengths": 0.045, "birefringence_at_589_nm": 0.009, "abbe_number": null, "onset_of_direct_absorption_at_1_per_μm_eV": 1.41, "onset_above_band_gap_eV": 0.04, "onset_of_direct_absorption_at_10_per_μm_eV": 4.07, "direct_absorption_at_589_nm_per_μm": 0, "efficiency_of_an_ideal_solar_cell_0.5_μm_thick_by_direct_absorption_percent": 3.2}, "ground_state": {"method": "r²SCAN", "program": "dft", "energy_above_hull_meV_per_atom": 62, "magnetic_order": "antiferromagnetic", "kind_of_order_is_decided_in_this_method": false}, "notes_on_the_results": {"notes": ["Every transition is moved up by 0.72 eV, which makes the least direct gap 1.41 eV, as in HSE06. The band gap in HSE06 is 1.37 eV, and without phonons nothing is absorbed between the two.", "The transition across r²SCAN's least direct gap is weak: its Kane energy 2|p|²/m is 0.07 eV, as a mean over polarisations (0.00 across c and 0.21 along c). No transition at that point up to 3.0 eV higher has a mean Kane energy of 1 eV.", "Up to 8 eV, the mean ε₂, smoothed by 0.1 eV, has peaks of 1.9 at 4.7 eV, 3.3 at 5.9 eV and 2.7 at 7.2 eV.", "The mean index rises by 0.0535 from 656 to 486 nm, for an Abbe number of 16.3, which doesn't count, since the crystal absorbs at or near those wavelengths.", "Sunlight (AM1.5G) offers 34.1 mA/cm² above the band gap of 1.37 eV, of which a film 500 nm thick on a mirror, with no reflection at its front, absorbs 3.5. With only the radiative loss of a perfect absorber with that gap, a film's efficiency would be 3.2%. That is as uncertain as the absorption near the edge.", "The shift exceeds the gap that it corrects, so the strength of the absorption near the edge is uncertain. Where that absorption is strong, the index is uncertain too, even at long wavelengths. In a magnet one shift for all transitions is crude, and those within an ion's own shell, which colour many such crystals, are missing. If p, d or f levels of Tl form a band edge, spin–orbit coupling mixes them, which can brighten a weak or forbidden transition, though not one that parity forbids.", "The remaining notes are on the crystal's structure and ground state.", "The magnetic order is undecided, since the lowest states are too close to rank with confidence.", "The gap depends on the order: in r²SCAN and on the same k-points, another state, with a net moment of 1.0 μB per formula unit, has a gap that is 0.14 eV narrower.", "Where a spin is spread over several atoms, as here, the gap in r²SCAN was typically about half of HSE06's in our tests."]}, "run_times": {"this_property": ["HSE06 single point with band energies (24 atoms, 16 k-points, bands at 5 k-points, spin-polarised): 63 s on 16 vCPUs (Intel Xeon).", "r²SCAN single point with independent-particle optics (24 atoms, 128 k-points, 163 bands, k·p interpolation between the k-points, spin-polarised): 40 s on 16 vCPUs (Intel Xeon).", "r²SCAN single point with independent-particle optics (24 atoms, 128 k-points, 1 k-point for the optics, 32 empty bands, spin-polarised): 42 s on 16 vCPUs (Intel Xeon).", "Together these used 39 vCPU-minutes."]}}